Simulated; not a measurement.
{"formula": "YBi2O4I", "space_group": "P4/mmm", "property": "spin–orbit splittings at the band edges", "method": {"name": "r²SCAN with spin–orbit coupling", "program": "dft", "known_error": "In our tests on 11 semiconductors with no atom heavier than tellurium, r²SCAN's split-off energies were typically 5% under the measured ones (in Carrier and Wei, arXiv:cond-mat/0403409), while its gaps are usually too narrow, and its spin splittings have had only one test against measurement (Sakano et al., arXiv:1205.3005)."}, "notes": ["The bands, and so the gap, were made self-consistent with spin–orbit coupling, with no atom moved.", "The crystal has an inversion, which with time reversal keeps every level twofold, so no band's spins are split.", "The remaining notes are on the crystal's structure and ground state.", "The gap in r²SCAN is typically 20 to 30% too narrow, by our tests.", "With spin–orbit coupling a gap in r²SCAN is usually too narrow, so it needn't be nearer the real one than the gap without."], "values": {"r²SCAN_gap_without_the_coupling_eV": 1.76, "r²SCAN_gap_with_the_coupling_eV": 1.34, "valence_top_at": "R", "conduction_bottom_at": "Γ", "valence_spin_splitting_meV": 0, "valence_spin_splitting_coefficient_α_eV_Å": 0, "conduction_spin_splitting_meV": 0, "conduction_spin_splitting_coefficient_α_eV_Å": 0}, "structure": {"cell": {"a": 3.91, "c": 9.681}, "sites": [["Y", "1a", 0, 0, 0], ["Bi", "2h", 0.5, 0.5, 0.2545], ["O", "4i", 0, 0.5, 0.1418], ["I", "1b", 0, 0, 0.5]], "relaxed_in": "r²SCAN", "starting_structure": "a measured one from the Crystallography Open Database"}, "ground_state": {"method": "r²SCAN", "program": "dft", "energy_above_hull_meV_per_atom": 0, "magnetic_order": "none"}, "notes_on_the_results": {"notes": ["Without the coupling, neither edge is a threefold level that lies clear of the other bands, so no split-off energy is given."]}, "run_times": {"this_property": ["r²SCAN+SOC single point with band energies (8 atoms, 64 k-points, with a search for the band edges over many further k-points): 6 s on 16 vCPUs (AMD EPYC)."]}}